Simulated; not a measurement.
{"formula": "In4P6N12S", "space_group": "Cm", "property": "spin–orbit splittings at the band edges", "method": {"name": "r²SCAN with spin–orbit coupling", "program": "dft", "known_error": "In our tests on 11 semiconductors with no atom heavier than tellurium, r²SCAN's split-off energies were typically 5% under the measured ones (in Carrier and Wei, arXiv:cond-mat/0403409), while its gaps are usually too narrow, and its spin splittings have had only one test against measurement (Sakano et al., arXiv:1205.3005)."}, "notes": ["The bands, and so the gap, were made self-consistent with spin–orbit coupling, with no atom moved.", "Coordinates of k are in the reciprocal axes of the conventional cell."], "values": {"r²SCAN_gap_without_the_coupling_eV": 0.99, "r²SCAN_gap_with_the_coupling_eV": 0.99, "valence_top_at": "near k = (0.55, 0.01, 0.18)", "conduction_bottom_at": "Γ", "valence_spin_splitting_meV": 3, "conduction_spin_splitting_meV": 0, "conduction_spin_splitting_coefficient_α_eV_Å": "under 0.05"}, "structure": {"cell": {"a": 8.761, "b": 11.807, "c": 7.432, "beta": 126.12}, "sites": [["In", "2a", 0, 0, 0], ["In", "2a", 0.2302, 0, 0.534], ["In", "4b", 0.2799, 0.3238, 0.2581], ["P", "4b", 0.0848, 0.3749, 0.4992], ["P", "4b", 0.3357, 0.1283, -0.0034], ["P", "4b", 0.4539, 0.2558, 0.7496], ["N", "2a", 0.2679, 0, 0.9666], ["N", "2a", 0.5191, 0, 0.5138], ["N", "4b", 0.0229, 0.337, 0.249], ["N", "4b", 0.1683, 0.211, 0.9675], ["N", "4b", 0.3134, 0.3643, 0.6621], ["N", "4b", 0.379, 0.1533, 0.8181], ["N", "4b", 0.4609, 0.2173, 0.5388], ["S", "2a", 0.7154, 0, 0.0677]], "relaxed_in": "r²SCAN", "starting_structure": "a guess, made by putting other elements into another crystal's structure, and relaxing or resizing it with learned potentials"}, "ground_state": {"method": "r²SCAN", "program": "dft", "energy_above_hull_meV_per_atom": 79, "magnetic_order": "none"}, "notes_on_the_results": {"notes": ["Without the coupling, neither edge is a threefold level that lies clear of the other bands, so no split-off energy is given.", "Spins at the valence edge: the band's two branches lie 2.7 meV apart. The edge is a valley away from the k-points at which time reversal makes them meet, so it has no linear coefficient.", "Spins at the conduction edge: the band's two branches lie within 1 meV of each other. Near Γ they have no splitting that is linear in k, or one with a coefficient under 0.05 eV Å. The fit gives about 0.014, which is too small to be resolved here.", "The remaining notes are on the crystal's structure and ground state.", "At its size, the gap in r²SCAN is typically 20 to 40% too narrow, by our tests, and can be under half the real one."]}, "run_times": {"this_property": ["r²SCAN+SOC single point with band energies (23 atoms, 3×3×3 k-mesh, with a search for the band edges over many further k-points): 82 s on 16 vCPUs (AMD EPYC)."]}}